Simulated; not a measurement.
{"formula": "Ca3GaN3", "space_group": "P6_3/m", "property": "band gap under pressure", "method": {"name": "r²SCAN, from cells of slightly less and more volume with the shape and atoms relaxed, at 0 K", "program": "dft", "known_error": "In our tests of r²SCAN on nine mostly stiff crystals without moments, the gap's dE/d ln V was on average 1.0 eV from the measured one and its dE/dP 7 meV per GPa, though a soft crystal's error per GPa can be many times that."}, "notes": ["The remaining notes are on the crystal's structure and ground state.", "The gap in r²SCAN is typically 20 to 30% too narrow, by our tests."], "caution": "The crystal's structure or ground state is in some doubt; see the notes after the results.", "structure": {"cell": {"a": 7.157, "c": 5.05}, "sites": [["Ca", "6h", 0.3515, 0.069, 0.25], ["Ga", "2c", "1/3", "2/3", 0.25], ["N", "6h", 0.0832, 0.6934, 0.25]], "relaxed_in": "r²SCAN", "starting_structure": "a calculated one from the Materials Project"}, "values": {"gap_slope_with_pressure_meV_per_GPa": 22.3, "gap_slope_with_log_volume_eV": -1.95, "least_direct_gap_slope_with_log_volume_eV": -2.34, "hydrostatic_bulk_modulus_GPa": 87.4}, "ground_state": {"method": "r²SCAN", "program": "dft", "energy_above_hull_meV_per_atom": 0, "band_gap_eV": 1.3, "magnetic_order": "none"}, "notes_on_the_results": {"notes": ["With 2% less and more volume (steps of 0.02 in ln V), and the shape and atoms relaxed, the pressure changes by +1.83 and −1.66 GPa, which is a bulk modulus of 87.4 GPa. Each 1% of volume changes a by 0.34% and c by 0.32%.", "The r²SCAN gap changes by +40 meV when squeezed and by −38 meV when stretched, so dE/d ln V is −1.95 eV and dE/dP is 22.3 meV per GPa.", "The least direct gap changes by +47 meV when squeezed and by −46 meV when stretched, so its dE/d ln V is −2.34 eV and its dE/dP is 26.7 meV per GPa.", "The remaining notes are on the crystal's structure and ground state.", "Learned potentials relaxed some other structures of this formula and put them higher, and DFT didn't calculate them, so one may still be lower."]}, "run_times": {"this_property": ["r²SCAN relaxation in a fixed cell, 5 runs (14 atoms, 216 k-points): from 8 s (1 step) to 16 s (5 steps) on 16 vCPUs (AMD EPYC), summing to 53 s.", "r²SCAN single point with band energies, 3 runs (14 atoms, 80 k-points, bands at 29 k-points): 13 to 14 s each on 4 vCPUs (AMD EPYC), summing to 40 s.", "Together these used 17 vCPU-minutes."]}}